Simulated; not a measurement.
{"formula": "LaV0.875Sc0.125O3", "space_group": "P2_1/c", "property": "random alloy", "of": {"alloy": "LaV1-xScxO3", "x": 0.125}, "method": {"name": "r²SCAN+U (U = 1 eV on V) on a special quasirandom cell of 80 atoms, at 0 K and without the entropy of mixing; the gap is HSE06's without spin–orbit coupling, from that cell's highest filled level to its lowest empty one", "program": "The DFT code, and icet 4.0 for the arrangement", "known_error": "In our tests on seven magnetic oxides of Ti or V, HSE06's gap was 0.9 to 2.2 eV wider than the measured one."}, "notes": ["The gap is that of one small arrangement, whose outermost levels may lie on a few atoms, so it can differ in a larger cell.", "In our tests two codes' mixing energies differed by up to 1.3 meV per atom, which here would be 0.06 eV in the interaction parameter.", "r²SCAN+U can choose the wrong magnetic order for an end member, or give one to a crystal that really has none.", "The cell holds only 2 Sc atoms, so it is a rough stand-in for a random alloy.", "The distances are means over each shared site's 6 nearest atoms.", "Sc could take 2 kinds of site, and which it prefers wasn't sought."], "structure": {"cell": {"a": 5.569, "b": 5.562, "c": 9.687, "beta": 124.9}, "sites": [["La", "4e", 0.2447, 0.0332, 0.7503], [{"V": 0.875, "Sc": 0.125}, "2a", 0, 0, 0], [{"V": 0.875, "Sc": 0.125}, "2d", 0.5, 0, 0.5], ["O", "4e", 0.1703, 0.2154, 0.4583], ["O", "4e", 0.2402, 0.7132, 0.4578], ["O", "4e", 0.332, 0.0162, 0.2541]], "relaxed_in": "r²SCAN+U", "starting_structure": "one between the relaxed LaVO3 and LaScO3, both begun in the structure of LaVO3, which is a measured one from the Crystallography Open Database"}, "values": {"band_gap_eV": 2.68, "mixing_energy_meV_per_atom": 3.5, "interaction_parameter_eV_per_shared_site": 0.161, "formation_energy_eV_per_atom": -3.344, "net_spin_moment_μB_per_atom": null, "mean_sizes_of_spin_moments_in_atomic_spheres_μB": {"V": 1.49}, "density_g_per_cm3": 6.4, "volume_Å3_per_atom": 12.31, "volume_above_vegards_law_percent": 0.1, "mean_nearest_neighbour_distances_Å": {"V–O": 2.02, "Sc–O": 2.07}}, "ground_state": {"method": "r²SCAN+U", "program": "dft", "energy_above_hull_meV_per_atom": 4}, "notes_on_the_results": {"notes": ["The cell's spins were started in the antiferromagnetic order that was found for LaVO3, with its ions' orbitals filled as in the end members. No other start was tried, so a lower state may exist, and a real alloy's spins may be disordered. The mixing energy is taken from each end member's own lowest state, which for LaScO3 has no moments.", "The cell's net moment of 0.05 μB per atom doesn't count as a value, since it depends on how this one arrangement shares the atoms between the two directions of spin.", "The structure is the supercell's average, in LaVO3's symmetry, and the atoms lie up to 0.11 Å from its sites. A learned potential took the relaxation's first steps, and DFT finished it.", "The formation energy is relative to double hcp La, V's fitted energy, hcp Sc (ferromagnetic in r²SCAN, unlike the real metal; the moments lower that metal by about 40 meV per Sc atom) and O₂'s fitted energy."]}, "run_times": {"this_property": ["r²SCAN+U single point, 10 runs (20 atoms): from 9 s (36 k-points, light settings) to 75 s (36 k-points, spin-polarised) on 4 vCPUs, summing to 5.2 min.", "r²SCAN+U single point, 18 runs (spin-polarised): from 11 s (20 atoms, 36 k-points, light settings) to 12 min (80 atoms, 48 k-points) on 16 vCPUs, summing to 17 min.", "r²SCAN+U search for the lowest filling of the orbitals, 3 runs (20 atoms, spin-polarised, light settings): from 95 s (12 k-points) to 5.2 min (18 k-points) on 4 vCPUs, summing to 8.9 min.", "r²SCAN+U relaxation, 4 runs (20 atoms, 36 k-points, spin-polarised): from 51 s (5 steps) to 4.1 min (14 steps) on 4 vCPUs (Intel Xeon), summing to 7.8 min.", "r²SCAN+U relaxation, 2 runs (20 atoms, 150 k-points, spin-polarised, 2 steps): 4 to 8 s each on one H100 GPU.", "r²SCAN+U relaxation (80 atoms, 12 k-points, spin-polarised, 6 steps): 5.7 min on 16 vCPUs (AMD EPYC).", "r²SCAN+U single point with band energies, 4 runs (spin-polarised): from 49 s (20 atoms, 150 k-points, bands at 144 k-points) to 16 min (80 atoms, 48 k-points, bands at 45 k-points) on 16 vCPUs, summing to 48 min.", "r²SCAN+U single point with band energies, 2 runs (20 atoms, 150 k-points, spin-polarised): 47 s (bands at 30 k-points) and 94 s (bands at 52 k-points) on 4 vCPUs.", "The learned potential PET-MAD, first guess at the structure, which DFT may not use (20 atoms): 12 s on 4 vCPUs (AMD EPYC).", "r²SCAN single point, 3 runs (20 atoms): from 19 s (36 k-points, spin-polarised) to 24 s (150 k-points) on 4 vCPUs (AMD EPYC), summing to 64 s.", "r²SCAN relaxation, 2 runs (20 atoms): 7 s (24 k-points, 5 steps) and 16 s (36 k-points, 6 steps) on 16 vCPUs (AMD EPYC).", "r²SCAN single point with band energies, 3 runs (20 atoms, 150 k-points): from 10 s (bands at 19 k-points) to 14 s (bands at 72 k-points) on 16 vCPUs (AMD EPYC), summing to 34 s.", "The learned potential PET-OMat, relaxations of the shaken end members, with the choice of their supercell (80 atoms): 30 s on 4 vCPUs (Intel Xeon).", "icet and the learned potential PET-OMat, search for a special quasirandom structure, and its relaxation to start DFT from (80 atoms): 27 s on 4 vCPUs (Intel Xeon).", "r²SCAN+U relaxation, unconverged, 5 runs (80 atoms, 12 k-points, spin-polarised): from 8.3 min to 10 min (both of those: 6 steps) on 16 vCPUs (AMD EPYC), summing to 47 min.", "HSE06 single point with band energies (80 atoms, 8 k-points, bands at 3 k-points, spin-polarised): 13 min on 32 vCPUs (AMD EPYC).", "Together these used 40 vCPU-hours and 13 s of an H100.", "Its runs, timed or not, include those on its pure end members."]}}